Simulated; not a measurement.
{"formula": "Rb6OsF12", "space_group": "R-3", "property": "band gap", "method": {"name": "HSE06, without phonons or spin–orbit coupling", "program": "dft", "known_error": "In our one test on a magnet of a 4d or 5d metal HSE06's gap was about 2 eV wider than the measured one, and in 44 magnetic insulators of 3d metals it missed by 0.7 eV on average."}, "notes": ["The least direct gap is taken within one spin.", "Spin–orbit coupling, which is left out, may change this gap.", "Coordinates of k are in the reciprocal axes of the conventional cell.", "The remaining notes are on the crystal's structure and ground state.", "The magnetic orders were compared without spin–orbit coupling, which is strong on Os, and can change which is lowest.", "r²SCAN can choose the wrong magnetic order, or give one to a crystal that really has none."], "caution": "The crystal's structure or ground state is in some doubt; see the notes after the results.", "values": {"band_gap_eV": 0.11, "gap_type": "indirect, but nearly direct", "valence_top_at": "zone-boundary point k = (0.5, 0.5, 0)", "conduction_bottom_at": "Γ", "least_direct_gap_eV": 0.12, "least_direct_gap_at": "zone-boundary point k = (0, 1, 0.5)", "band_gap_with_spin_orbit_eV": null}, "structure": {"cell": {"a": 12.04, "c": 11.048}, "sites": [["Rb", "18f", 0.027, 0.2351, 0.6434], ["Os", "3a", 0, 0, 0], ["F", "18f", 0.0201, 0.1379, 0.9023], ["F", "18f", 0.0207, 0.2266, 0.3959]], "relaxed_in": "r²SCAN", "starting_structure": "a calculated one from the Alexandria database"}, "ground_state": {"method": "r²SCAN", "program": "dft", "energy_above_hull_meV_per_atom": 89, "band_gap_eV": 0.07, "band_gap_with_spin_orbit_eV": 0.07, "magnetic_order": "ferromagnetic", "kind_of_order_is_decided_in_this_method": false}, "notes_on_the_results": {"notes": ["Both edges belong to the majority spin.", "HSE06 with spin–orbit coupling isn't set up here for magnets. The change that the coupling makes in r²SCAN would leave a gap of 0.11 eV, but what it does to this partly filled shell there needn't hold in HSE06.", "The remaining notes are on the crystal's structure and ground state.", "The magnetic order is undecided, since the lowest states are too close to rank with confidence. The spins lie 7.9 Å or more apart and hardly couple, so they would be paramagnetic at all but the lowest temperatures.", "The Os ions lie on a symmetry axis and, by a rough count from the net moment, may have their d level partly filled. Uniform strains that split it led to no clearly lower state, but no run started from a Jahn–Teller distortion that alternates from ion to ion. So r²SCAN could have missed a gap that needs such a distortion, or an order of the orbitals or charges."]}, "run_times": {"this_property": ["HSE06 single point with band energies, 2 runs (19 atoms, 3×3×3 k-mesh, spin-polarised): 66 s (bands at 3 k-points) and 87 s (bands at 4 k-points) on 16 vCPUs (Intel Xeon).", "HSE06 single point with band energies (19 atoms, 3×3×3 k-mesh, bands at 4 k-points, spin-polarised): 60 s on 32 vCPUs (AMD EPYC).", "PBEsol+U single point, 6 runs (19 atoms, 2×2×2 k-mesh, spin-polarised): 12 to 21 s each on 4 vCPUs (Intel Xeon), summing to 98 s.", "PBEsol+U search for the lowest filling of the orbitals (19 atoms, 2×2×2 k-mesh, spin-polarised, light settings): 80 s on 4 vCPUs (Intel Xeon).", "Together these used 85 vCPU-minutes."]}}